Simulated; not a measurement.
{"formula": "Cr2TiO4", "space_group": "I4_1/amd", "property": "refractive index and optical absorption", "method": {"name": "r²SCAN+U by independent particles, moved to HSE06's gap, without excitons, local fields, phonons or spin–orbit coupling", "program": "dft", "known_error": "We have no test on magnets, and in our tests on 54 other crystals with direct gaps over 1.2 eV, it missed the refractive index measured below the gap by 3% on average."}, "notes": ["In a magnet one shift for all transitions is crude, and those within an ion's own shell, which colour many such crystals, are missing. Its magnetic order, with its orbitals, has less symmetry than the given structure, and so adds to any difference between polarisations. Domains, or warmth, would average that part out.", "The onsets share the error of HSE06's gap. In our tests on 44 magnetic insulators of 3d metals, HSE06 missed the measured gap, mostly an edge of absorption, by 0.7 eV on average, and was usually too wide.", "The remaining notes are on the crystal's structure and ground state.", "In our tests on oxides, the gap in r²SCAN with a U missed measured ones by 0.5 eV on average, and was about as often too wide as too narrow.", "r²SCAN+U can choose the wrong magnetic order, or give one to a crystal that really has none."], "caution": "The crystal's structure or ground state is in some doubt; see the notes after the results.", "structure": {"origin_choice": 2, "cell": {"a": 5.754, "c": 10.396}, "sites": [["Cr", "8c", 0, 0, 0], ["Ti", "4b", 0, 0.25, 0.375], ["O", "16h", 0, 0.0107, 0.7263]], "relaxed_in": "r²SCAN+U (U = 1 eV on Cr and 1.4 eV on Ti)", "starting_structure": "a calculated one from the Open Quantum Materials Database"}, "values": {"refractive_index_at_long_wavelengths": 2.16, "electronic_permittivity": 4.67, "refractive_index_at_589_nm": 2.26, "refractive_index_at_589_nm_by_polarisation": {"across c": 2.27, "along c": 2.23}, "birefringence_at_long_wavelengths": 0.055, "birefringence_at_589_nm": 0.041, "abbe_number": 15, "onset_of_direct_absorption_at_1_per_μm_eV": 3.2, "onset_above_band_gap_eV": 0.45, "onset_of_direct_absorption_at_10_per_μm_eV": 3.63, "direct_absorption_at_589_nm_per_μm": 0, "efficiency_of_an_ideal_solar_cell_0.5_μm_thick_by_direct_absorption_percent": 2.4}, "ground_state": {"method": "r²SCAN+U", "program": "dft", "energy_above_hull_meV_per_atom": 113, "magnetic_order": "antiferromagnetic"}, "notes_on_the_results": {"notes": ["Every transition is moved up by 1.16 eV, which makes the least direct gap 2.94 eV, as in HSE06. The band gap in HSE06 is 2.75 eV, and without phonons nothing is absorbed between the two.", "The transition across r²SCAN+U's least direct gap is forbidden or nearly so: its Kane energy 2|p|²/m is under 0.01 eV. No transition at that point up to 3.0 eV higher has a mean Kane energy of 1 eV.", "Some polarisation reaches 1 per μm at 3.17 eV, and at 3.54 eV all of them do, a spread of 0.37 eV. By axis, it is first reached at 3.54 eV across c and 3.17 eV along c.", "Up to 10 eV, the mean ε₂, smoothed by 0.1 eV, has peaks of 5.7 at 4.6 eV and 6.4 at 9.2 eV.", "Sunlight (AM1.5G) offers 3.5 mA/cm² above the band gap of 2.75 eV, of which a film 500 nm thick on a mirror, with no reflection at its front, absorbs 1.1 by direct transitions. With only the radiative loss of a perfect absorber with that gap, a film's efficiency would be 2.4%.", "The remaining notes are on the crystal's structure and ground state.", "The lowest calculated mixture of competing phases rests on the fitted energy of Cr, with which that metal's compounds are usually off by 0.1 eV for each of its atoms, and seldom by over 0.3. Alloys and other metal-rich compounds of Cr are left out in r²SCAN+U, and one of them might lower the mixture.", "In its magnetic order, a distortion shifts atoms by up to 0.02 Å, which is averaged out in the structure that is given."]}, "run_times": {"this_property": ["HSE06 single point with band energies (28 atoms, 18 k-points, bands at 4 k-points, spin-polarised): 56 s on 16 vCPUs (AMD EPYC).", "r²SCAN+U single point with independent-particle optics (28 atoms, 128 k-points, 266 bands, k·p interpolation between the k-points, spin-polarised): 2.2 min on 16 vCPUs (AMD EPYC).", "r²SCAN+U single point with independent-particle optics (28 atoms, 128 k-points, 1 k-point for the optics, 99 empty bands, spin-polarised): 86 s on 16 vCPUs (AMD EPYC).", "Together these used 73 vCPU-minutes."]}}